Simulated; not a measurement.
{"formula": "Sr2LaYSe4", "space_group": "P2/m", "property": "electric field gradients and quadrupole couplings", "method": {"name": "r²SCAN+rVV10", "program": "dft", "known_error": "In our tests on 74 crystals, 83 quadrupole couplings of various elements lay typically 10% from the measured ones, and within 25% four times in five, though small ones can be far off."}, "notes": ["The gradients are for atoms at rest. Vzz is the tensor's principal value of largest size. A coupling is the size of eQVzz/h, for the isotope's tabulated quadrupole moment Q (Stone, IAEA, INDC(NDS)-0833, 2021). A site's number counts its element's sites in the structure's order."], "caution": "Some of these results are doubtful; see the notes after them.", "values": {"sites": {"Sr1": {"Vzz_1e21_V_per_m2": -0.73, "asymmetry": 0.92, "isotope": "87Sr", "quadrupole_coupling_size_MHz": 5.37, "highest_NQR_line_MHz": 0.829}, "Sr2": {"Vzz_1e21_V_per_m2": -1.02, "asymmetry": 0.76, "isotope": "87Sr", "quadrupole_coupling_size_MHz": 7.49, "highest_NQR_line_MHz": 1.19}, "La": {"Vzz_1e21_V_per_m2": -1.18, "asymmetry": 0.99, "isotope": "139La", "quadrupole_coupling_size_MHz": 5.85, "highest_NQR_line_MHz": 1.12}, "Y": {"Vzz_1e21_V_per_m2": -0.53, "asymmetry": 0.43}, "Se1": {"Vzz_1e21_V_per_m2": 4.05, "asymmetry": 0.0}, "Se2": {"Vzz_1e21_V_per_m2": -4.09, "asymmetry": 0.05}}}, "structure": {"cell": {"a": 7.377, "b": 4.249, "c": 7.488, "beta": 109.04}, "sites": [["Sr", "1a", 0, 0, 0], ["Sr", "1e", 0.5, 0.5, 0], ["La", "1f", 0, 0.5, 0.5], ["Y", "1g", 0.5, 0, 0.5], ["Se", "2m", 0.2567, 0, 0.7421], ["Se", "2n", 0.2636, 0.5, 0.2642]], "relaxed_in": "r²SCAN+rVV10", "starting_structure": "a calculated one from the Alexandria database"}, "ground_state": {"method": "r²SCAN+rVV10", "program": "dft", "energy_above_hull_meV_per_atom": 47, "magnetic_order": "none"}, "notes_on_the_results": {"notes": ["At Sr1, Sr2, Y, Se1 and Se2, a coarser mesh of k-points may change the gradient by up to a quarter, or by 0.04 × 10²¹ V/m² where it is small.", "Where the asymmetry is near 1, Vzz's sign and axis say little."]}, "run_times": {"this_property": ["r²SCAN+rVV10 single point with electric field gradients, 2 runs (8 atoms): 23 s (864 k-points) and 43 s (1,760 k-points) on 16 vCPUs (AMD EPYC)."]}}